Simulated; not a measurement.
{"formula": "CoBPO4(OH)2", "space_group": "P3_121", "property": "magnetic ground state among collinear orders", "method": {"name": "r²SCAN+U (U = 2.3 eV on Co)", "program": "dft", "known_error": "On oxides and halides with a U in our tests, it told rightly whether a magnet has a net moment or is an antiferromagnet in 158 of 184, missed measured ordered moments by 0.3 μB on average, and gave an order to 10 of 11 that really have none. Its competing phases and elements may have used any of our builds. Put on one zero, their energies agreed within 0.13 meV per atom in nine of ten, but about one magnetic run in fifty ended in another state."}, "notes": ["The moments are spins alone, and a site's is that within a sphere whose radius is about 0.4 of its atom's shortest bond.", "A label such as Co1 counts that element's sites, in the structure's order.", "In our tests on oxides, the gap in r²SCAN with a U missed measured ones by 0.5 eV on average, and was about as often too wide as too narrow."], "caution": "Some of these results are doubtful; see the notes after them.", "structure": {"cell": {"a": 7.467, "c": 12.713}, "sites": [["Co", "3a", 0.1346, 0, "1/3"], ["Co", "3b", 0.2387, 0, "5/6"], ["H", "6c", 0.1073, 0.6437, 0.333], ["H", "6c", 0.27, 0.5669, 0.0776], ["B", "6c", 0.2586, 0.5675, 0.5421], ["P", "6c", 0.0691, 0.3202, 0.9046], ["O", "6c", 0.0247, 0.2158, 0.3302], ["O", "6c", 0.0765, 0.4732, 0.4716], ["O", "6c", 0.0901, 0.8823, 0.4865], ["O", "6c", 0.1682, 0.7554, 0.2826], ["O", "6c", 0.2142, 0.5514, 0.1483], ["O", "6c", 0.2468, 0.7295, 0.607]], "relaxed_in": "r²SCAN+U (U = 2.3 eV on Co)", "starting_structure": "a measured one from the Crystallography Open Database"}, "values": {"magnetic_order": "ferromagnetic", "kind_of_order_is_decided_in_this_method": false, "net_moment_μB_per_formula_unit": 3.0, "magnetisation_T": 0.34, "site_moments_μB": {"Co1": 2.64, "Co2": 2.65, "O1": 0.04, "O3": 0.04}, "list_of_orders": [{"order": "spins opposed in 1/3 of the Co1–Co2 pairs at 3.24 Å, 1/3 at 5.67 Å and all at 6.40 Å", "energy_meV_per_magnetic_atom": 0.0}, {"order": "spins opposed in none of the Co1–Co2 pairs at 3.24 Å, 2/3 at 5.67 Å and none at 6.40 Å", "energy_meV_per_magnetic_atom": 0.0}, {"order": "parallel spins", "energy_meV_per_magnetic_atom": 0}, {"order": "spins opposed in 1/3 of the Co1–Co2 pairs at 3.24 Å, 1/3 at 5.67 Å and 2/3 at 6.40 Å", "energy_meV_per_magnetic_atom": 0.1}, {"order": "spins opposed in all of the Co1–Co2 pairs at 3.24 Å, 1/3 at 5.67 Å and all at 6.40 Å", "energy_meV_per_magnetic_atom": 1.0}]}, "ground_state": {"method": "r²SCAN+U", "program": "dft", "energy_above_hull_meV_per_atom": 0}, "notes_on_the_results": {"notes": ["By their coarse meshes of k-points, the list's energies can be several meV off.", "The magnetic order is undecided, since the lowest states are too close to rank with confidence. One of them has opposed spins and no net moment, and the values are for another.", "This is the lowest state found from 16 collinear starts. The list's distances and energies, per Co, are from rougher runs with fewer k-points, on the structure relaxed from parallel spins. With the full k-points, and relaxed only where that promised a gain, the best other state lies within 0.1 meV per Co of it. The list leaves out further states, from +0.3 up.", "The electrons with a U may settle in several states, and this is the lowest that a search found in this cell."]}}